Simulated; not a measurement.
{"what": "The passage of one Ni atom through graphene with a four-atom hole (one C and its three neighbours).", "series": ["Metals through graphene with a four-atom hole (one C and its three neighbours) (the metal changes)", "Ni through openings in graphene (the opening changes)"], "method": "Plane-wave PAW DFT in our DFT code, with a smooth cutoff about 480 eV, Gaussian smearing of 0.05 eV, a dipole correction and a search for lower electronic states at each minimum and top. Structures, and every value that names no other method, are from r²SCAN+rVV10 on a shifted 2×2 k-mesh, at its own lattice constant. The values of HSE06+rVV10, rev-vdW-DF2, RPBE are single points at those structures, and not their own minima or saddles. HSE06's rVV10 has our DFT code's own fitted damping. RPBE has no dispersion. Each value under energies includes the change that r²SCAN+rVV10 gave on a shifted 4×4 k-mesh. The periodic cell is neutral, with one guest, and the sheet free-standing, with no substrate, metal film or field. Energies are static, with no zero-point or thermal terms, and with collinear spin and no spin–orbit coupling.", "search": "The learned potential PET-MAD-S 1.6 proposed the structures: it dropped the atom on up to ten spots of each face (or of one, where they're alike) and put it at 16 random places in the sheet, all within 3.0 Å of the defect's middle. The minima and tops given here were then relaxed in r²SCAN+rVV10, with every atom free and the cell fixed, the tops by a climbing elastic band. The atom was also dropped into the widest channel in r²SCAN+rVV10 itself. The path is the lowest over all those hops, which may be joined through copies by symmetry. Hops that looked far lower than the highest weren't climbed. No path was tried on which the atom stays behind in place of one of the sheet's, so a lower route may exist.", "lab_check": "The barriers are unchecked, as we found no measured one for a metal's passage through a known opening. Against related measurements, mostly on supported sheets or bulk crystals, r²SCAN+rVV10 missed two of our marks. Taking a top under the free atom's energy plus 0.3 eV as passable, it gave 4 of 5 reported outcomes (3 of them inferred with DFT's help), but not the only one that was blocked, Au at bilayer silica. For K on graphene it gave a binding 46% (0.46 eV) stronger, and a height just over 7% lower, than those on graphite, against marks of 25% and 7%. It met our marks on 6 bond lengths in graphene's holes (1.2% off on average; 4 are EXAFS fits of N-doped carbon powders) and on adatoms' sites and magnetism (5 of 6 right, but not Co's site).", "known_errors": "The search can miss a lower path or minimum. A second one, with other random starts and twice the effort, moved 5 of 58 random cases' barriers by over 0.1 eV: one down by 0.4 eV (53%), and four up by 8 to 14%. Another learned potential led DFT to a barrier over 0.1 eV lower in 2 of 27 (by 4 to 5%), and to such a deeper minimum in 1 of 28 (by 7% of its binding). Cells about twice as large moved 10 barriers by 0.05 eV on average (1.5% of their mean, but 45% of the smallest), and their binding energies by up to 7%, though the cases that depend most on the k-mesh weren't among them. In 4 cases VASP, on the same structures, differed by up to 0.02 eV in the barrier (at most 8%) and up to 0.13 eV in the binding energy (29% of that one).", "definitions": "A minimum counts if the guest has pulled none of the sheet's atoms from its place and lies within 3.8 Å of the defect's axis, or else only where no other was found. A landing is the lowest such one that an atom dropped from that side relaxed into, which can lie within the sheet, or at which the proposed paths stopped at over 0.5 Å from the middle on that side, if the way from there has the same top. A barrier is the path's top over that landing, so it leaves out the energy to get away again afterwards. The binding energy is the free atom's and the empty sheet's, less that of the deepest minimum that counts, which needn't lie on the path. A height is over the sheet's middle plane, as that lies about the atom. The solid metal is fcc Ni.", "empty_sheet": {"cell": "C68", "unstrained_lattice_constant_A": 2.455, "faces_are_alike": true, "widest_straight_channel_radius_to_the_nuclei_A": 2.25, "buckling_A": 0.0, "cell_moment_muB": {"r²SCAN+rVV10": 1.0, "HSE06+rVV10": 1.0, "rev-vdW-DF2": 0.0, "RPBE": 0.0}, "about_the_moments": "On the finer k-mesh r²SCAN+rVV10 gives the cell 1.22 μB, so these moments, and the splitting of any levels, come partly from the coarser one.", "work_function_of_the_upper_face_eV": 4.84, "about": "This is the lowest form that was found from starts near the plain cut. One whose atoms have hopped to other sites could be lower.", "largest_move_as_the_opening_relaxed_A": 0.43}, "free_atom_moment_muB": {"r²SCAN+rVV10": 2.0, "HSE06+rVV10": 2.0, "rev-vdW-DF2": 2.0, "RPBE": 2.0}, "outcome": "From above the atom relaxes as far as it does from below, so no barrier was found on the way in. What holds it back is the depth of its minimum. Another drop stopped further out, at a height of 1.5 Å and 2.0 eV higher in r²SCAN+rVV10, and the hop in from there wasn't climbed. In r²SCAN+rVV10 the opening holds the atom 3.3 eV more tightly than the perfect sheet does, so getting away costs more than passing.", "energies": {"barrier_from_above_eV": {"r²SCAN+rVV10": 0.0}, "binding_energy_eV": {"r²SCAN+rVV10": 4.48, "HSE06+rVV10": 3.74, "rev-vdW-DF2": 4.27, "RPBE": 3.28}, "deepest_minimum_over_the_solid_metal_eV": {"r²SCAN+rVV10": 0.37}, "deepest_minimum_over_an_adatom_on_the_perfect_sheet_eV": {"r²SCAN+rVV10": -3.29, "HSE06+rVV10": -3.18, "rev-vdW-DF2": -2.76, "RPBE": -2.52}}, "agreement": {"binding_energy": "The 4 functionals span 1.20 eV (27% of r²SCAN+rVV10's value), and agree on the sign."}, "landing_from_above": {"height_A": -0.01, "nearest_neighbours_A": {"C": [1.77, 1.77]}, "guest_hirshfeld_moment_muB": 0.0, "guest_bader_charge_e": 0.61, "sheet_bonds_opened": ["C–C from 1.73 to 2.49 Å"], "largest_move_of_a_sheet_atom_A": 0.38, "cell_moment_muB": {"r²SCAN+rVV10": 0.0, "HSE06+rVV10": 0.0, "rev-vdW-DF2": 0.0, "RPBE": 0.0}, "about_the_moments": "On the finer k-mesh r²SCAN+rVV10 gives the cell 0.25 μB, so these moments, and the splitting of any levels, come partly from the coarser one.", "work_function_of_the_upper_face_eV": 4.53}, "structures": {"about": "Cartesian positions in Å, from r²SCAN+rVV10, of the guest and of 24 of the sheet's atoms about its way.", "cell": [[14.728, 0.0, 0.0], [-7.364, 12.755, 0.0], [0.0, 0.0, 14.0]], "empty": ["C -0.87 2.08 0.00", "C -1.16 3.49 0.00", "C 2.44 -4.18 0.00", "C 1.37 -1.79 0.00", "C 2.44 -2.75 0.00", "C 2.23 -0.29 0.00", "C 3.61 -0.74 0.00", "C 0.87 2.08 0.00", "C 2.08 1.20 0.00", "C 0.00 4.28 0.00", "C 1.16 3.49 0.00", "C 3.71 -2.14 0.00", "C 4.84 -0.02 0.00", "C 3.50 2.02 0.00", "C -3.61 -0.74 0.00", "C -3.71 -2.14 0.00", "C -2.44 -2.76 0.00", "C -2.24 -0.28 0.00", "C -3.50 2.02 0.00", "C -2.09 1.21 0.00", "C 0.00 -4.04 0.00", "C 1.20 -4.85 0.00", "C -1.37 -1.79 0.00", "C 0.00 -2.41 0.00"], "landing_from_above": ["Ni 0.70 -0.40 -0.01", "C -0.89 2.09 0.00", "C -1.15 3.50 0.00", "C 2.42 -4.24 -0.01", "C 1.16 -2.11 -0.01", "C 2.39 -2.81 -0.01", "C 2.41 0.05 -0.01", "C 3.62 -0.67 -0.01", "C 0.99 2.17 0.00", "C 2.30 1.44 0.00", "C 0.00 4.31 0.01", "C 1.19 3.56 0.01", "C 3.63 -2.10 -0.01", "C 4.88 0.02 -0.01", "C 3.60 2.14 0.00", "C -3.61 -0.76 0.00", "C -3.73 -2.15 0.01", "C -2.49 -2.81 0.01", "C -2.26 -0.27 0.00", "C -3.49 2.02 0.00", "C -2.09 1.21 0.00", "C -0.05 -4.19 0.00", "C 1.19 -4.93 -0.01", "C -1.38 -1.95 0.00", "C -0.10 -2.72 0.00"]}, "run_times": ["relaxation with r²SCAN+rVV10 in our DFT code (2 atoms): 4 s on 8 vCPUs (AMD EPYC).", "starting structures, relaxed by the learned potential PET-MAD-S 1.6 (68 atoms): 57 s on 4 vCPUs (AMD EPYC).", "r²SCAN+rVV10 relaxations in our DFT code, with searches for lower electronic states, 22 runs (68 to 69 atoms): 73 to 379 s each on 16 vCPUs (AMD EPYC).", "a search for resting places and paths, by the learned potential PET-MAD-S 1.6 (69 atoms): 244 s on 8 vCPUs (AMD EPYC).", "single points in our DFT code, with searches for lower electronic states, by r²SCAN+rVV10, rev-vdW-DF2, RPBE, 3 runs (1 to 69 atoms): 107 to 381 s each on 16 vCPUs (AMD EPYC).", "HSE06+rVV10 single point in our DFT code, started from r²SCAN+rVV10's, with searches for lower electronic states, 3 runs (1 to 69 atoms): 30 to 62 s each on one H200.", "r²SCAN+rVV10 relaxation of the solid metal in our DFT code (1 atoms): 8 s on 8 vCPUs (AMD EPYC)."]}